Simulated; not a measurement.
{"formula": "BaTh(PO4)2", "space_group": "C2/c", "property": "band gap under pressure", "method": {"name": "r²SCAN, from cells of slightly less and more volume with the shape and atoms relaxed, at 0 K", "program": "dft", "known_error": "In our tests of r²SCAN on nine mostly stiff crystals without moments, the gap's dE/d ln V was on average 1.0 eV from the measured one and its dE/dP 7 meV per GPa, though a soft crystal's error per GPa can be many times that."}, "notes": ["The slopes leave out spin–orbit coupling, which can change them.", "The remaining notes are on the crystal's structure and ground state.", "The gap in r²SCAN is typically 20 to 30% too narrow, by our tests.", "With spin–orbit coupling a gap in r²SCAN is usually too narrow, so it needn't be nearer the real one than the gap without."], "structure": {"cell": {"a": 12.769, "b": 5.453, "c": 9.544, "beta": 101.76}, "sites": [["Ba", "4c", 0.25, 0.25, 0], ["Th", "4e", 0, 0.1774, 0.25], ["P", "8f", 0.0919, 0.2654, 0.6089], ["O", "8f", 0.0267, 0.1905, 0.9116], ["O", "8f", 0.1112, 0.4819, 0.1801], ["O", "8f", 0.1274, 0.2775, 0.4641], ["O", "8f", 0.1537, 0.0603, 0.7034]], "relaxed_in": "r²SCAN", "starting_structure": "a calculated one from the Materials Project"}, "values": {"gap_slope_with_pressure_meV_per_GPa": 38.4, "gap_slope_with_log_volume_eV": -2.84, "least_direct_gap_slope_with_log_volume_eV": -2.79, "hydrostatic_bulk_modulus_GPa": 74.0}, "ground_state": {"method": "r²SCAN", "program": "dft", "energy_above_hull_meV_per_atom": 0, "band_gap_eV": 5.83, "band_gap_with_spin_orbit_eV": 5.73, "magnetic_order": "none"}, "notes_on_the_results": {"notes": ["With 2% less and more volume (steps of 0.02 in ln V), and the shape and atoms relaxed, the pressure changes by +1.56 and −1.40 GPa, which is a bulk modulus of 74.0 GPa. Each 1% of volume changes a by 0.31%, b by 0.21% and c by 0.46%, and the angles too.", "The r²SCAN gap changes by +57 meV when squeezed and by −57 meV when stretched, so dE/d ln V is −2.84 eV and dE/dP is 38.4 meV per GPa.", "The least direct gap changes by +55 meV when squeezed and by −57 meV when stretched, so its dE/d ln V is −2.79 eV and its dE/dP is 37.7 meV per GPa."]}, "run_times": {"this_property": ["r²SCAN relaxation in a fixed cell, 9 runs (24 atoms, 120 k-points): from 16 s (3 steps) to 42 s (5 steps) on 16 vCPUs (AMD EPYC), summing to 4.2 min.", "r²SCAN single point with band energies, 3 runs (24 atoms, 30 k-points, bands at 40 k-points): 10 to 14 s each on 16 vCPUs (AMD EPYC), summing to 38 s.", "Together these used 77 vCPU-minutes."]}}